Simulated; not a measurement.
{"formula": "Ba2RhPtGa", "space_group": "P4/nmm", "property": "relaxed structure and formation energy", "method": {"name": "r²SCAN", "program": "our DFT code", "known_error": "On alloys and other crystals with few anions or none in our tests, it missed measured formation enthalpies by 0.05 eV per atom and volumes by 1.5% on average. Its competing phases and elements may have used any of our builds. Put on one zero, their energies agreed within 0.13 meV per atom in nine of ten, but about one magnetic run in fifty ended in another state."}, "notes": ["A learned potential took the relaxation's first steps, and DFT finished it. No distortion of lower symmetry was looked for, except any that an order of spins or orbitals brings, so the crystal may be unstable against one.", "The values with spin–orbit coupling rest on a further run, with no atom moved. All the others leave it out. In our tests on six compounds, our DFT code and VASP differed by 0.01 eV per atom on average in the coupling's effect on the formation energy.", "The hull is built from a list of measured and predicted phases of these elements, in the same method. Most of those were relaxed by a learned potential and then loosely by DFT, which in a few left the potential's cell as it was.", "In our tests the cohesive energies of 22 transition metals missed by 0.4 eV per atom on average, and a compound carries its elements' errors in proportion.", "The states at the Fermi level are averaged over about 0.1 eV.", "A label such as Ba1 counts that element's sites, in the structure's order.", "The formation energy is relative to bcc Ba, fcc Rh, fcc Pt and α-Ga.", "Our list of phases has no other structure of this formula, so none was compared."], "values": {"formation_energy_eV_per_atom": -0.733, "energy_above_hull_meV_per_atom": 36, "cohesive_energy_eV_per_atom": 4.34, "band_gap_eV": 0.0, "states_at_fermi_level_per_eV_per_atom": 0.49, "unenhanced_sommerfeld_coefficient_mJ_per_K2_per_mol_of_atoms": 1.16, "density_g_per_cm3": 7.24, "volume_Å3_per_atom": 29.48, "magnetic_order": "none", "formation_energy_with_spin_orbit_eV_per_atom": -0.696, "band_gap_with_spin_orbit_eV": 0.0, "states_at_fermi_level_with_spin_orbit_per_eV_per_atom": 0.49, "dimensions_of_bonding": 3, "is_polar": false, "nearest_neighbours_Å": {"Rh–Ga": 2.49, "Ba–Pt": 3.11}, "neighbours": {"Ba1": "1 Pt at 3.11 Å, 4 Rh at 3.38 Å and 4 Ga at 3.48 Å", "Ba2": "5 Pt (4 at 3.17 and 1 at 3.20 Å) [square pyramid]", "Rh": "4 Ga at 2.49 Å, 4 Rh at 3.17 Å and 4 Ba at 3.38 Å", "Pt": "6 Ba (1 at 3.11, 4 at 3.17 and 1 at 3.20 Å) [octahedron, angles 86 to 94°]", "Ga": "4 Rh at 2.49 Å and 4 Ba at 3.48 Å"}, "shortest_distances_of_other_pairs_Å": {"Ga–Ga": 3.85}, "lowest_mixture_of_other_formulas": [{"formula": "BaRh2Ga2", "space_group": "Fddd", "share_of_atoms": 0.5, "formation_energy_eV_per_atom": -0.747, "structure_is_by_analogy": true}, {"formula": "Ba2Pt", "space_group": "R-3m", "share_of_atoms": 0.3, "formation_energy_eV_per_atom": -0.723, "structure_is_from": "Alexandria"}, {"formula": "BaPt", "space_group": "P6_3/mmc", "share_of_atoms": 0.2, "formation_energy_eV_per_atom": -0.893, "structure_is_from": "the Materials Project"}], "energy_above_that_mixture_meV_per_atom": 36}, "structure": {"origin_choice": 2, "cell": {"a": 4.478, "c": 14.696}, "sites": [["Ba", "2c", 0.25, 0.25, 0.1727], ["Ba", "2c", 0.25, 0.25, 0.6021], ["Rh", "2a", 0.75, 0.25, 0], ["Pt", "2c", 0.25, 0.25, 0.3844], ["Ga", "2c", 0.25, 0.25, 0.9255]], "relaxed_in": "r²SCAN", "before_relaxation": {"source": "a calculated one from the Alexandria database", "space_group": "P4/nmm", "origin_choice": 2, "cell": {"a": 4.527, "c": 14.837}, "sites": [["Ba", "2c", 0.25, 0.25, 0.1726], ["Ba", "2c", 0.25, 0.25, 0.6015], ["Rh", "2a", 0.75, 0.25, 0], ["Pt", "2c", 0.25, 0.25, 0.3838], ["Ga", "2c", 0.25, 0.25, 0.9255]]}}, "notes_on_the_results": {"notes": ["No lower state came from starting with parallel or opposed spins."]}, "run_times": {"relaxation_and_ground_state": ["The learned potential PET-MAD, first guess at the structure, which DFT may not use (10 atoms): 12 s on 4 vCPUs (AMD EPYC).", "Our DFT code, r²SCAN single point, 7 runs (10 atoms): from 10 s (128 k-points, light settings) to 64 s (128 k-points, spin-polarised, light settings) on 4 vCPUs, summing to 3.1 min.", "Our DFT code, r²SCAN single point, 3 runs (20 atoms, 64 k-points, spin-polarised, light settings): 14 to 27 s each on 16 vCPUs (AMD EPYC), summing to 62 s.", "Our DFT code, r²SCAN relaxation (10 atoms, 144 k-points, 4 steps): 9 s on 16 vCPUs (AMD EPYC).", "Our DFT code, r²SCAN single point with band energies (10 atoms, 144 k-points, bands at 102 k-points): 16 s on 16 vCPUs (AMD EPYC).", "Our DFT code, r²SCAN single point with density of states (10 atoms, 98 k-points, 784-point k-mesh for the density of states): 8 s on 16 vCPUs (AMD EPYC).", "Our DFT code, r²SCAN+SOC single point with density of states (10 atoms, 98 k-points, 784-point k-mesh for the density of states): 23 s on 16 vCPUs (AMD EPYC).", "Together these used 45 vCPU-minutes."]}}